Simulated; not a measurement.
{"property": "formation energy and charge levels of a defect in a 2D semiconductor or insulator", "host": "monolayer SnS₂ (1T)", "formula": "SnS2", "defect": "Hf on a site of Sn", "symbol": "Hf_Sn", "series": ["Atoms on a site of Sn, in monolayer SnS₂, with what is put in changing", "Monolayers with Hf on the site of a cation, with the host changing"], "method": "Plane-wave PAW DFT in our DFT code, on a free-standing monolayer that repeats only in its plane, with no symmetry and no vibrations. r²SCAN+rVV10 made 68 rough relaxations in a cell of 36 sites at one k-point, from different sites, remade bonds, random moves and net spins, and from the lowest neutral shapes among 120 relaxations in a learned potential. The search had no starts from the learned potential PET-MAD. In 3,051 other cases its starts gave a neutral form over 0.1 eV (4% of a typical gap) below the other first starts' in 1.0%, and such a form of another defect in 2.4%. That test covered only neutral states. r²SCAN+rVV10 relaxed the lowest few at each charge in the main cell of 108 sites at Γ, and HSE06, which has no dispersion here, relaxed the lowest few of those, and each charge's shape at the next. r²SCAN+rVV10 also tried HSE06's lowest. rev-vdW-DF2 relaxed only r²SCAN+rVV10's lowest, or failing that HSE06's. Each of these three functionals has its own lattice, which is held. Forces were brought under 0.025 eV/Å. The charges from −2 to +2 were tried. The screened hybrid is a single point on HSE06's structure. It is r²SCAN with a share of exact exchange that follows the sheet's calculated screening, from 13% at short range to 100% at long range. Spin–orbit coupling is only in the values that name it, which are single points with any moment along the normal. Each listed charge's lowest state in the main cell was tested by our DFT code's search for lower electronic states. A charged cell is corrected to a lone defect by our own form of the dielectric-slab correction (after Komsa and others, Phys. Rev. X 4, 031044), with r²SCAN+rVV10's static polarisabilities and the far atoms' potentials.", "lab_check_and_known_error": "This kind missed its lab check for levels, sites and ionisation energies, and passed it for the type of doping. The levels were measured by tunnelling in Mo and W dichalcogenides on substrates, while these sheets are free, and are themselves uncertain by 0.1 to 0.35 eV. With spin–orbit shifts added, HSE06's one-electron levels missed 21 measured depths by 0.30 eV on average (14% of the gap, against a mark of 10%), mostly by being shallower, and ordered 87% of clearly different pairs rightly. Its charge transition levels missed 12 by 0.29 eV (15%), the screened hybrid's by 0.27 (14%), and both ordered only 55% rightly. HSE06 had the measured type of doping in 24 of 26 cases, and the site, shape or spin in 10 of 14, some of them measured on thicker crystals, and two hosts' ionisation energies missed by 3% on average. Before doubtful measurements were set aside those were 25 of 29, 10 of 15 and, for three hosts, 6%. No formation energy was checked against a measurement. In r²SCAN+rVV10, and mostly in Mo and W dichalcogenides, a cell about twice as large moved formation energies and levels by 0.02 eV on average (under 1% of the mean energy or gap), though a shallow carrier's can move by 0.2. In that functional VASP repeated 49 formation energies to 0.02 eV on average (0.7% of their mean size), and 99 levels to under 0.01 eV (0.3% of the gap). In 59 cases from across this kind, a search with three times the starts found an HSE06 state that was over 0.1 eV lower (4% of a typical gap) at 10 of 195 charges, by up to 0.85 eV, though at none in a Mo or W dichalcogenide.", "definitions": "A defect counts as named while its guests stay near their sites and no other atom leaves its own by most of a bond. Other defects of the same atoms, such as swaps, weren't searched in full. Charge transition levels are thermodynamic, between the lowest shapes and spins found at each charge, and include the weakly screened energy of charging a sheet in vacuum. Of the band gaps, only the screened hybrid's and G₀W₀'s have that energy too, so a level just beyond another method's edge (a negative depth) can be inside a free sheet's gap. The screened hybrid's depths can be a few tenths of an eV too large, as its gap is mostly wider than G₀W₀'s and lacks spin–orbit coupling. A substrate or a dielectric would narrow the gap, and make donors and acceptors shallower. A carrier spreads over the cell if its mean weight on the outer half of the atoms is over 60% of that on all. A charge that is only such a carrier isn't counted, and a method that doesn't hold a charge has no value for its levels. A defect that is positive at mid-gap acts as a donor, and one that is negative as an acceptor, while a neutral one may still be a deep trap. There two charges are given where a level lies within 0.1 eV, and a neutral defect's spread carrier counts as given up. The screening length is 2π times the in-plane polarisability. One-electron levels are Kohn–Sham eigenvalues above that method's valence band, aligned by the far atoms with no charge correction. They're among the ten bands on either side of the last filled one, less those that spread over the cell. Without spin or spin–orbit coupling each holds two electrons. HSE06's solid reservoirs have r²SCAN+rVV10's cells, which are scaled to its own minimum unless they hold layers, chains or molecules. In a limit that is rich in one of the host's elements, the monolayer sets the other's, and no further compound is considered. A method in which the monolayer is unstable against its elements has no such limits. Heights count from the bent sheet, and nearest atoms are in Å from the defect's middle, with z along the normal. Moments are Hirshfeld's. A small v is a vacancy.", "notes": ["In HSE06 the level to the charge -2 lies well inside the conduction band, and isn't listed.", "In HSE06 the charge +2 is stable over less than 0.15 eV, which is within the method's error."], "host_values": {"lattice_constants_Å": {"HSE06": [3.66], "r²SCAN+rVV10": [3.655], "rev-vdW-DF2": [3.683]}, "bonds_in_HSE06_Å": {"Sn–S": [2.56]}, "band_gap_eV": {"HSE06": 2.52, "screened hybrid": 3.58, "r²SCAN+rVV10": 1.95, "rev-vdW-DF2": 1.48, "r²SCAN+rVV10 with spin–orbit coupling": 1.96, "G₀W₀ from r²SCAN, on HSE06's structure": 3.38}, "valence_band_from_the_vacuum_eV": {"HSE06": -7.44, "screened hybrid": -8.03, "r²SCAN+rVV10": -7.11, "rev-vdW-DF2": -6.95, "r²SCAN+rVV10 with spin–orbit coupling": -7.11}, "static_screening_length_in_r²SCAN+rVV10_Å": 46.2, "carriers_trapped_by_the_perfect_sheet": {"about": "In the same cells and methods, the sheet with no defect was searched for a pair of holes or of electrons that traps itself, from joined atoms and broken bonds, and in HSE06 for a single carrier, from a few distortions. A positive depth means that they are lower trapped than in the band, and a negative one that the state is metastable. No barrier to trapping was calculated, and none of this was checked against a measurement.", "states": [{"carriers": "two holes", "structure_in_HSE06": "Of the host's atoms, these have drawn together: S–S from 3.66 to 2.11 Å. Of the host's atoms, these have drawn apart: S–Sn from 2.56 to 3.73 Å and S–Sn from 2.56 to 3.74 Å. The sheet bends by 0.2 Å across the cell.", "transition": "(+2/0)", "above_the_valence_band_eV": {"HSE06": 0.08, "screened hybrid": 0.51, "r²SCAN+rVV10": -0.37}}]}, "formation_energy_eV_per_formula_unit": {"HSE06": -1.36, "r²SCAN+rVV10": -1.38, "rev-vdW-DF2": -1.11}}, "formation_energy_when_neutral_eV": {"from hcp Hf and α-Sn": {"HSE06": -3.44, "r²SCAN+rVV10": -3.28, "rev-vdW-DF2": -3.04}, "on the two limits": "They are lower bounds, since a guest's own compounds with the host's elements may form first, which can raise them by several eV.", "Sn-rich, with Hf from hcp Hf": {"HSE06": -3.44, "r²SCAN+rVV10": -3.28, "rev-vdW-DF2": -3.04}, "S-rich, with Hf from hcp Hf": {"HSE06": -4.8, "r²SCAN+rVV10": -4.66, "rev-vdW-DF2": -4.15}}, "charge_with_the_Fermi_level_at_mid_gap": {"HSE06": "0", "screened hybrid": "0", "r²SCAN+rVV10": "0", "rev-vdW-DF2": "0"}, "charges_stable_within_the_gap": {"HSE06": [2, 0], "screened hybrid": [2, 0, -1]}, "charge_transition_levels": [{"transition": "(+2/+1)", "from_the_vacuum_eV": {"HSE06": -6.71, "screened hybrid": -6.93}, "above_the_valence_band_eV": {"HSE06": 0.73, "screened hybrid": 1.09}, "below_the_conduction_band_eV": {"HSE06": 1.79, "screened hybrid": 2.49}, "notes_on_the_results": {"caution": ["In HSE06 the charge +1 is never the lowest (negative U)."]}}, {"transition": "(+1/0)", "from_the_vacuum_eV": {"HSE06": -7.63, "screened hybrid": -7.71}, "above_the_valence_band_eV": {"HSE06": -0.19, "screened hybrid": 0.32}, "below_the_conduction_band_eV": {"HSE06": 2.72, "screened hybrid": 3.27}, "notes_on_the_results": {"caution": ["In HSE06 and the screened hybrid the perfect sheet's own level for trapped holes is deeper than this one or within 0.2 eV of it, so in this step the defect holds them little better, if at all. In HSE06 the charge +1 is never the lowest (negative U)."]}}, {"transition": "(0/-1)", "caution": "Some of these results are doubtful; see the notes after them.", "from_the_vacuum_eV": {"HSE06": -4.83, "screened hybrid": -4.83}, "above_the_valence_band_eV": {"HSE06": 2.61, "screened hybrid": 3.2}, "below_the_conduction_band_eV": {"HSE06": -0.08, "screened hybrid": 0.39}, "notes_on_the_results": {"caution": ["The defect overlaps its images, so this value depends on the cell's size."]}}, {"transition": "(+2/0)", "from_the_vacuum_eV": {"HSE06": -7.17, "screened hybrid": -7.32, "r²SCAN+rVV10": -7.29, "rev-vdW-DF2": -7.15, "r²SCAN+rVV10 with spin–orbit coupling": -7.29}, "above_the_valence_band_eV": {"HSE06": 0.27, "screened hybrid": 0.71, "r²SCAN+rVV10": -0.17, "rev-vdW-DF2": -0.21, "r²SCAN+rVV10 with spin–orbit coupling": -0.17}, "below_the_conduction_band_eV": {"HSE06": 2.25, "screened hybrid": 2.88, "r²SCAN+rVV10": 2.13, "rev-vdW-DF2": 1.69, "r²SCAN+rVV10 with spin–orbit coupling": 2.13}, "notes_on_the_results": {"caution": ["In HSE06 and the screened hybrid the perfect sheet's own level for trapped holes is deeper than this one or within 0.2 eV of it, so in this step the defect holds them little better, if at all."]}}], "agreement_of_the_methods": "HSE06, r²SCAN+rVV10 and rev-vdW-DF2 agree on the sign of the formation energy from the elements, and span 0.40 eV, or 12% of the largest. HSE06, screened hybrid, r²SCAN+rVV10 and rev-vdW-DF2 agree on its charge at mid-gap. From the vacuum, the 2 functionals' (+2/+1) levels span 0.22 eV, or 9% of HSE06's gap. From the vacuum, the 2 functionals' (+1/0) levels span 0.08 eV, or 3% of HSE06's gap. From the vacuum, the 2 functionals' (0/-1) levels span 0.00 eV, or 0% of HSE06's gap. From the vacuum, the 4 functionals' (+2/0) levels span 0.17 eV, or 7% of HSE06's gap.", "states": [{"charge": 2, "method": "HSE06", "net_spin_μB": 0, "structure": "One Hf lies 0.28 Å along the normal and 0.05 Å sideways from a site of Sn, with 6 S at 2.46 (×2), 2.56 and 2.59 (×3) Å and 2 Sn at 3.67 Å. Of the host's atoms, these have drawn together: S–S from 3.66 to 2.07 Å. Of the host's atoms, these have drawn apart: S–Sn from 2.56 to 3.69 Å and S–Sn from 2.56 to 3.70 Å.", "Bader_charges_e": ["Hf +2.27"], "one_electron_levels_in_the_gap_eV": {"HSE06": ["2.29: empty, 60% on S, 31% on Sn, 9% on Hf", "2.36: empty, 61% on S, 33% on Sn, 6% on Hf"], "r²SCAN+rVV10 with spin–orbit coupling": ["1.71 (×2): empty", "1.77 (×2): empty"]}, "charge_correction_eV": 2.39, "nearest_atoms": ["Hf 0.00 0.00 0.38", "S -0.58 -1.53 -1.62", "S -1.61 0.26 -1.63", "S 1.75 1.01 -1.26", "S -0.13 2.14 1.60", "S 1.78 -1.17 1.61", "S -1.98 -1.14 1.55", "Sn 3.66 0.01 0.08", "Sn 1.84 3.17 0.07", "Sn -3.77 -0.16 0.00", "Sn -2.02 -3.19 0.01", "Sn 2.00 -3.33 0.33", "Sn -1.89 3.40 0.31"], "next_states_found": [{"higher_by_eV": {"HSE06": 0.23}, "net_spin_μB": 0, "structure": "One Hf lies 0.14 Å along the normal and 0.18 Å sideways from a site of Sn, with 6 S at 2.48, 2.51, 2.53, 2.58, 2.62 and 2.69 Å and 4 Sn at 3.53, 3.57, 3.61 and 3.74 Å. Of the host's atoms, these have drawn together: S–S from 3.66 to 2.11 Å. Of the host's atoms, these have drawn apart: S–Sn from 2.56 to 3.63 Å and S–Sn from 2.56 to 3.86 Å. The sheet bends by 0.2 Å across the cell."}]}, {"charge": 1, "method": "HSE06", "net_spin_μB": 1, "structure": "One Hf lies 0.28 Å sideways from a site of Sn, with 6 S at 2.46 (×2), 2.58 (×2) and 2.60 (×2) Å and 3 Sn at 3.45 and 3.58 (×2) Å. Around a taken site of Sn, S–S has closed from 3.59 to 3.12 Å.", "largest_moments_μB": ["S 0.43", "S 0.43"], "Bader_charges_e": ["Hf +2.29"], "one_electron_levels_in_the_gap_eV": {"HSE06": ["2.33 (×2): up, empty, 60% on S, 32% on Sn, 8% on Hf", "0.94: down, empty, 93% on S", "2.34 (×2): down, empty, 60% on S, 32% on Sn, 8% on Hf"]}, "charge_correction_eV": 0.6, "nearest_atoms": ["Hf 0.00 0.00 0.03", "S 1.84 1.34 -1.24", "S 0.24 2.27 1.27", "S -1.77 -0.85 1.51", "S 0.15 -1.95 -1.47", "S -1.69 1.24 -1.48", "S 1.92 -0.84 1.52", "Sn -1.73 -2.99 0.02", "Sn 2.00 -2.96 0.09", "Sn -3.57 0.25 -0.06", "Sn -1.69 3.41 -0.15", "Sn 3.80 0.24 0.18", "Sn 2.07 3.58 0.01"], "next_states_found": [{"higher_by_eV": {"HSE06": 0.56}, "net_spin_μB": 1, "structure": "One Hf lies 0.28 Å along the normal and 0.05 Å sideways from a site of Sn, with 6 S at 2.47 (×2), 2.55 and 2.58 (×3) Å and 2 Sn at 3.66 Å. Of the host's atoms, these have drawn together: S–S from 3.66 to 2.08 Å. Of the host's atoms, these have drawn apart: S–Sn from 2.56 to 3.68 Å (×2). The sheet bends by 0.2 Å across the cell."}]}, {"charge": 0, "method": "HSE06", "net_spin_μB": 0, "structure": "One Hf lies on a site of Sn, with 6 S at 2.57 Å and 6 Sn at 3.66 Å.", "Bader_charges_e": ["Hf +2.35"], "one_electron_levels_in_the_gap_eV": {"HSE06": [], "r²SCAN+rVV10 with spin–orbit coupling": []}, "nearest_atoms": ["Hf 0.00 0.00 0.01", "S 1.83 1.06 -1.45", "S 0.00 -2.12 -1.45", "S -1.83 1.06 -1.45", "S 0.00 2.12 1.47", "S 1.83 -1.06 1.47", "S -1.84 -1.06 1.46", "Sn 1.83 3.16 0.01", "Sn -1.83 3.16 0.00", "Sn 3.66 0.00 0.01", "Sn -1.83 -3.17 0.00", "Sn 1.83 -3.17 0.01", "Sn -3.66 0.00 0.00"]}, {"charge": -1, "method": "HSE06", "net_spin_μB": 1, "structure": "One Hf lies on a site of Sn, with 6 S at 2.57 (×5) and 2.58 Å and 6 Sn at 3.64 (×2) and 3.66 (×4) Å.", "largest_moments_μB": ["Hf 0.12"], "Bader_charges_e": ["Hf +2.30"], "one_electron_levels_in_the_gap_eV": {"HSE06": ["2.21: up, filled, 59% on S, 31% on Sn, 10% on Hf"]}, "charge_correction_eV": 0.58, "nearest_atoms": ["Hf 0.00 0.00 -0.04", "S -1.83 -1.05 1.42", "S -0.01 2.11 1.44", "S 1.82 -1.05 1.44", "S 1.83 1.06 -1.47", "S 0.00 -2.12 -1.49", "S -1.84 1.07 -1.49", "Sn 1.82 -3.15 -0.01", "Sn -1.82 3.16 -0.02", "Sn 3.66 0.02 0.00", "Sn -3.66 -0.01 -0.03", "Sn -1.84 -3.16 -0.03", "Sn 1.83 3.17 0.00"]}], "run_times": ["r²SCAN+rVV10 single point in our DFT code (36 atoms): 12 s on 4 vCPUs (AMD EPYC).", "r²SCAN+rVV10 rough relaxations of the search, up to eight in turn, in our DFT code, 18 runs (36 atoms): 37 to 583 s each on 4 vCPUs (AMD EPYC 9755).", "relaxations with a learned potential, and not DFT (36 atoms): 6 s on one shared H100.", "r²SCAN+rVV10 single point in our DFT code, 4 runs (108 atoms): 27 to 68 s each on 16 vCPUs (AMD EPYC, AMD EPYC 9755).", "r²SCAN+rVV10 relaxation in our DFT code, 9 runs (108 atoms): 136 to 359 s each on 16 vCPUs (AMD EPYC 9755, Intel Xeon 6975P-C).", "HSE06 single point in our DFT code (108 atoms): 14 s on one H100.", "HSE06 relaxation in our DFT code, 11 runs (108 atoms): 13 to 23 s each on one H100.", "HSE06 search for a lower electronic state in our DFT code, 5 runs (108 atoms): 27 to 45 s each on one H100.", "r²SCAN+rVV10 search for a lower electronic state in our DFT code, 2 runs (108 atoms): 240 to 247 s each on 16 vCPUs (AMD EPYC 9755).", "screened hybrid single point in our DFT code (108 atoms): 26 s on one H200.", "screened hybrid single point with a search for a lower electronic state in our DFT code, 5 runs (108 atoms): 36 to 116 s each on one H100.", "rev-vdW-DF2 single point in our DFT code (108 atoms): 23 s on 16 vCPUs (AMD EPYC).", "rev-vdW-DF2 relaxation with a search for a lower electronic state in our DFT code, 5 runs (108 atoms): 78 to 377 s each on 16 vCPUs (AMD EPYC 9755, Intel Xeon 6975P-C).", "r²SCAN+rVV10 spin–orbit single point in our DFT code (108 atoms): 13 s on one H200.", "r²SCAN+rVV10 spin–orbit single point with a search for a lower electronic state in our DFT code, 2 runs (108 atoms): 15 to 43 s each on one H100."]}